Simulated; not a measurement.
{"series": "Exchange of NEt2 in Al(NEt2)3 with a co-reactant, in the gas", "what_changes": "the co-reactant", "about": "These values are gathered from the members' own records, and the series may have further members that aren't given here. A pair of members is compared in the methods that have both. The methods disagree on it if two put it in opposite orders, each by more than any stated margin, and it's otherwise too close to tell if one is within that margin. Signs are counted likewise. A percentage is null where the mean size is within the margin. Agreement between methods doesn't show that they're right.", "quantities": [{"quantity": "the reaction's enthalpy at 298 K, in kJ/mol", "methods_and_checks": ["Single points, in Gaussian bases, on PBE0-D3(BJ) structures, with shared vibrational and spin–orbit terms. CCSD(T) is in a triple-zeta basis, with MP2's correction to quadruple zeta. A member may never have been made. The check that follows covers only the members that are marked as within it. On 30 measured exchange enthalpies (nearly all the mean, per ligand, of replacing all of a centre's halides, methyls or hydrides with HF or water), ωB97M-V is off by a mean of 5 kJ/mol (11%), and passes the marks that were set beforehand."], "members": [{"member": "HF, which leaves F on the centre and gives H–NEt2", "ωB97M-V": -105.5, "PBE0-D3(BJ)": -103.0, "r²SCAN-D4": -111.1, "ωB97M(2)": -108.6, "CCSD(T)": -109.8}, {"member": "NH3, which leaves NH2 on the centre and gives H–NEt2", "ωB97M-V": -4.3, "PBE0-D3(BJ)": -5.8, "r²SCAN-D4": -6.6, "ωB97M(2)": -4.1, "CCSD(T)": -2.6}, {"member": "H2O, which leaves OH on the centre and gives H–NEt2", "ωB97M-V": -50.2, "PBE0-D3(BJ)": -48.7, "r²SCAN-D4": -54.4, "ωB97M(2)": -53.4, "CCSD(T)": -54.3}, {"member": "H2S, which leaves SH on the centre and gives H–NEt2", "ωB97M-V": -27.3, "PBE0-D3(BJ)": -36.0, "r²SCAN-D4": -32.4, "ωB97M(2)": -32.3, "CCSD(T)": -31.7}], "agreement": {"margin": 4.0, "all methods": {"on_each_member's_sign": {"agree": 3, "disagree": 0, "too_close_to_tell": 1}, "on_each_pair's_order": {"agree": 6, "disagree": 0}}, "PBE0-D3(BJ) against ωB97M-V": {"on_each_member's_sign": {"agree": 4, "disagree": 0}, "on_each_pair's_order": {"agree": 6, "disagree": 0}, "mean_difference": -1.55, "mean_absolute_difference_as_percent_of_the_mean_size": 7.6, "mean_absolute_difference_in_changes_between_members_as_percent_of_their_mean_size": 11.2}, "r²SCAN-D4 against ωB97M-V": {"on_each_member's_sign": {"agree": 4, "disagree": 0}, "on_each_pair's_order": {"agree": 6, "disagree": 0}, "mean_difference": -4.3, "mean_absolute_difference_as_percent_of_the_mean_size": 9.2, "mean_absolute_difference_in_changes_between_members_as_percent_of_their_mean_size": 3.3}, "ωB97M(2) against ωB97M-V": {"on_each_member's_sign": {"agree": 4, "disagree": 0}, "on_each_pair's_order": {"agree": 6, "disagree": 0}, "mean_difference": -2.77, "mean_absolute_difference_as_percent_of_the_mean_size": 6.1, "mean_absolute_difference_in_changes_between_members_as_percent_of_their_mean_size": 4.8}, "CCSD(T) against ωB97M-V": {"on_each_member's_sign": {"agree": 3, "disagree": 0, "too_close_to_tell": 1}, "on_each_pair's_order": {"agree": 6, "disagree": 0}, "mean_difference": -2.77, "mean_absolute_difference_as_percent_of_the_mean_size": 7.7, "mean_absolute_difference_in_changes_between_members_as_percent_of_their_mean_size": 5.7}}}, {"quantity": "the saddle point's enthalpy over the separate reactants at 298 K, in kJ/mol", "methods_and_checks": ["Single points, in Gaussian bases, on PBE0-D3(BJ) structures, with shared vibrational and spin–orbit terms. CCSD(T) is in a triple-zeta basis, with MP2's correction to quadruple zeta. A member may never have been made. The check that follows covers only the members that are marked as within it. A check on 9 measured activation energies (of β-hydride elimination from alkyls of B, Al and Ga, and of the decay of SiH4, Si2H6 and GeH4) missed its marks, as only 5 gave a saddle in PBE0. With ωB97M-V added for such saddles, 9 of the same cases give one, and ωB97M-V is off by a mean of 10 kJ/mol (6.3%), and most on Si2H6, whose saddle lies under its products. Its changes between like molecules are 83% off, and too few are clear for a verdict. Any complex of the two reactants isn't calculated here. Where a Lewis acid meets a base such as NH3 or H2O, the barrier from their complex can be higher by 100 kJ/mol or more."], "members": [{"member": "NH3, which leaves NH2 on the centre and gives H–NEt2", "note": "The saddle lies below the separate reactants, which first bind to each other. In enthalpy the saddle lies below the separate products, so parting those takes more than this barrier.", "ωB97M-V": -30.0, "PBE0-D3(BJ)": -41.2, "r²SCAN-D4": -43.0, "ωB97M(2)": -27.0}, {"member": "H2O, which leaves OH on the centre and gives H–NEt2", "note": "The saddle lies below the separate reactants, which first bind to each other. In enthalpy the saddle lies below the separate products, so parting those takes more than this barrier.", "ωB97M-V": -58.2, "PBE0-D3(BJ)": -63.6, "r²SCAN-D4": -68.1, "ωB97M(2)": -54.8, "CCSD(T)": -56.0}, {"member": "H2S, which leaves SH on the centre and gives H–NEt2", "note": "The saddle lies below the separate reactants, which first bind to each other.", "ωB97M-V": -12.8, "PBE0-D3(BJ)": -23.9, "r²SCAN-D4": -22.5, "ωB97M(2)": -10.2}], "agreement": {"margin": 4.0, "all methods": {"on_each_member's_sign": {"agree": 3, "disagree": 0}, "on_each_pair's_order": {"agree": 3, "disagree": 0}}, "PBE0-D3(BJ) against ωB97M-V": {"on_each_member's_sign": {"agree": 3, "disagree": 0}, "on_each_pair's_order": {"agree": 3, "disagree": 0}, "mean_difference": -9.23, "mean_absolute_difference_as_percent_of_the_mean_size": 27.4, "mean_absolute_difference_in_changes_between_members_as_percent_of_their_mean_size": 12.8}, "r²SCAN-D4 against ωB97M-V": {"on_each_member's_sign": {"agree": 3, "disagree": 0}, "on_each_pair's_order": {"agree": 3, "disagree": 0}, "mean_difference": -10.9, "mean_absolute_difference_as_percent_of_the_mean_size": 32.3, "mean_absolute_difference_in_changes_between_members_as_percent_of_their_mean_size": 7.3}, "ωB97M(2) against ωB97M-V": {"on_each_member's_sign": {"agree": 3, "disagree": 0}, "on_each_pair's_order": {"agree": 3, "disagree": 0}, "mean_difference": 3.0, "mean_absolute_difference_as_percent_of_the_mean_size": 8.9, "mean_absolute_difference_in_changes_between_members_as_percent_of_their_mean_size": 1.8}}}]}